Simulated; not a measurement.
{"material": "amorphous SiO₂/largely crystalline HfO₂ with an oxide layer of 75% Pm and 25% W", "family": "dipole layers between amorphous silica and largely crystalline hafnia", "design": {"dopant": "W", "codopant": "Pm", "share": 75}, "added_cations_1e14_per_cm2": {"Pm": 5.44, "W": 1.81}, "method": "Learned potentials made this structure. NEP89 quenched the two films, and PET-MAD relaxed them, and then, with every mass set to 25 u, melted the middle of the stack at 5000 K, held it at 3200 K for 4.5 ps, cooled it to 1400 K in 9 ps and then to 100 K, and relaxed it. r²SCAN in our DFT code at 500 eV (PAW, Γ point, dipole correction) then relaxed it for up to 12 steps, towards 0.12 eV/Å. Atoms tagged 0 stayed where the potentials put them, and those tagged 2 moved as one body. The undoped stacks' and crystalline oxides' values were calculated beforehand in our DFT code, with the same PAW files. A threshold shift is the vacuum step of a blank, which is the same stack with a layer of HfO₂, less this stack's. The learned potential is poor for open 4f shells, so it melted La in place of Pm, and only the DFT relaxation tells the two apart. There Pm is trivalent, with its 4f electrons held in the core, so their levels are left out of the gap.", "check_against_measurements": "This method missed its check: for six elements, differences between mean shifts were 0.32 V off, where 0.25 was allowed and predicting no change gives 0.44. That supports a large change's direction, and not its size. The other quantities are unchecked. No measured shift was compared for Pm. No measured shift was compared for W.", "limits": "There is no silicon channel, gate metal or fixed charge, and the layer was put at the interface by hand. The potentials have no explicit long-range electrostatics. PET-MAD's energies favour large dipoles more than r²SCAN's do, so it probably exaggerates differences between layers. The slab's free faces can set its gap. The melt's height is fixed by an assumed volume for each oxide, which the added thickness mostly repeats.", "note": "This is one small glass. Its step scatters from glass to glass by 0.6 to 1.2 V, depending on the layer, so only the mean of many is a prediction. A state's shares are as our DFT code divides it among the atoms, and another division would give other shares.", "caution": "Some of these results are doubtful; see the notes after them.", "zero_of_the_shifts": "The blank only adds HfO₂ to HfO₂, which should shift nothing, yet its vacuum step lies 0.26 ± 0.05 V from that of the stack with no layer, for an unknown cause. So the zero of these shifts is unsure by about that much, and those from the blank were mostly more negative than the measured ones.", "threshold_shift_of_all_cells_V": {"mean": -0.418, "standard_error": 0.075, "cells": 128, "mean_from_the_stack_with_no_layer": -0.153}, "r2SCAN": {"vacuum_step_hafnia_less_silica_eV": -2.12, "slab_gap_eV": 3.245, "highest_filled_state_shares": {"O": 0.95, "Si": 0.03, "Hf": 0.0, "Pm": 0.01, "W": 0.0}, "lowest_empty_state_shares": {"O": 0.38, "Si": 0.0, "Hf": 0.05, "Pm": 0.03, "W": 0.53}, "threshold_shift_V": 0.296, "largest_force_left_eV_per_angstrom": 0.111, "dopants": {"Pm": {"effective_coordination_number": 5.54, "oxygen_bond_angstrom": 2.366, "share_of_its_oxygens_on_Si": 0.27, "share_of_its_oxygens_on_Hf": 0.7}, "W": {"effective_coordination_number": 4.58, "oxygen_bond_angstrom": 1.862, "share_of_its_oxygens_on_Si": 0.18, "share_of_its_oxygens_on_Hf": 0.45}}, "Si_O_Si_bridges": 44, "oxygens_on_one_Si": 8, "O_O_bonds": 0}, "structure_from_the_learned_potentials": {"cell_angstrom": [10.5, 10.5, 30.0], "elements": "O Si O O O O O O Si Si O O O Si O O O Si O O Si O O O Si Si O Si Si Si Si O O O O O O Si Si O Si O Si O O O O O Si Si O O O Si O O O Si O O Si O Si O O Si Si O O O O O Hf O O O Hf O O O O O O O O O Hf O Hf O O O O O O O Hf O O O O O Hf O Hf O O O Hf O Hf Hf Hf O O O Hf O Hf Hf O O O Hf Hf O Hf O Hf O O Hf O O O Hf O Hf Hf Hf O Hf O O O O Pm O O O W O Pm W O O Pm O O O O O Pm Pm O O Pm", "tags": "11000011000111110101000110110001100010001001010111000100100101010110100021211122221122221212212211122111121222221212111121122122212211111212211111111111111111111111111", "positions_angstrom": [[0.01, 3.991, 12.3], [0.828, 1.075, 9.523], [7.84, 9.416, 5.913], [8.157, 5.403, 7.702], [1.144, 0.239, 6.159], [3.814, 4.537, 5.9], [6.564, 8.952, 10.6], [6.436, 1.018, 10.07], [5.002, 1.686, 6.435], [2.759, 5.348, 6.862], [5.724, 2.92, 5.689], [3.088, 5.283, 11.221], [4.247, 10.092, 10.251], [2.882, 9.714, 11.133], [7.758, 4.749, 11.821], [6.306, 6.847, 12.251], [7.448, 3.324, 9.21], [9.382, 4.959, 11.594], [1.737, 1.59, 8.281], [2.704, 8.137, 11.186], [8.158, 5.497, 6.074], [0.932, 2.723, 5.961], [3.029, 6.828, 6.281], [9.462, 4.953, 9.985], [9.72, 8.092, 11.919], [9.995, 9.21, 8.965], [9.793, 8.526, 10.395], [1.015, 2.652, 12.042], [6.322, 9.556, 6.479], [4.019, 7.942, 6.897], [8.679, 4.283, 8.752], [5.681, 5.667, 10.089], [9.854, 6.454, 12.079], [1.177, 5.092, 6.761], [6.14, 9.698, 8.097], [0.122, 8.522, 5.916], [2.164, 0.78, 15.46], [4.744, 5.787, 8.759], [5.435, 4.437, 6.144], [9.903, 0.354, 9.014], [6.265, 5.382, 11.585], [5.652, 0.36, 5.818], [0.051, 3.935, 6.539], [5.19, 4.39, 12.385], [9.838, 3.474, 7.934], [4.78, 3.133, 10.227], [8.956, 8.503, 7.952], [1.674, 0.016, 10.399], [5.18, 8.349, 14.466], [6.036, 2.439, 9.379], [4.578, 7.365, 8.333], [5.369, 8.294, 6.065], [9.338, 4.465, 5.585], [6.674, 8.416, 12.102], [8.583, 6.984, 5.674], [2.973, 9.179, 6.806], [0.512, 2.291, 10.531], [1.333, 9.26, 6.763], [5.412, 1.902, 7.98], [2.673, 2.915, 12.021], [9.041, 8.372, 6.33], [5.786, 9.22, 13.202], [1.845, 1.586, 6.662], [8.257, 8.51, 12.561], [5.596, 4.886, 7.706], [3.843, 3.897, 11.391], [5.785, 10.061, 9.684], [3.397, 1.702, 6.252], [0.314, 8.622, 12.937], [3.217, 5.222, 8.445], [0.969, 8.95, 8.32], [6.674, 5.241, 5.445], [6.576, 7.905, 24.129], [4.193, 9.626, 20.926], [0.032, 6.166, 24.502], [2.265, 4.452, 18.315], [8.269, 6.368, 19.033], [8.23, 5.193, 14.662], [2.474, 9.662, 24.549], [5.279, 9.654, 24.498], [2.793, 4.407, 22.725], [0.074, 4.418, 22.539], [10.144, 10.292, 14.928], [7.803, 9.372, 16.488], [2.475, 6.156, 24.543], [8.049, 0.908, 22.738], [6.575, 0.905, 24.125], [7.721, 9.659, 24.555], [5.961, 4.48, 20.549], [0.08, 0.909, 22.542], [2.234, 6.991, 17.618], [0.025, 2.67, 24.493], [2.799, 0.907, 22.734], [6.816, 6.295, 20.685], [5.33, 7.899, 22.54], [8.052, 7.912, 22.744], [1.403, 5.376, 16.546], [4.263, 6.261, 20.585], [6.632, 2.366, 20.495], [5.322, 4.404, 22.533], [2.469, 2.661, 24.544], [5.114, 6.236, 17.089], [5.141, 0.857, 20.443], [9.412, 9.844, 20.886], [3.101, 2.72, 19.076], [0.082, 7.923, 22.549], [4.529, 8.2, 18.608], [8.046, 4.413, 22.732], [3.913, 6.156, 23.016], [7.716, 2.658, 24.544], [9.164, 6.162, 23.028], [1.325, 4.411, 24.122], [3.794, 6.139, 18.55], [5.328, 0.901, 22.537], [4.75, 1.556, 18.556], [5.278, 6.15, 24.494], [5.626, 8.107, 20.403], [6.691, 10.048, 20.436], [10.426, 8.198, 20.374], [6.298, 2.947, 17.899], [5.274, 2.657, 24.491], [1.471, 9.325, 19.967], [9.552, 6.276, 20.804], [1.331, 7.912, 24.132], [1.326, 0.911, 24.127], [7.873, 6.36, 16.967], [3.915, 9.658, 23.021], [7.721, 6.155, 24.553], [9.159, 2.662, 23.019], [7.374, 4.402, 19.056], [0.031, 9.67, 24.513], [3.909, 2.658, 23.014], [2.174, 0.966, 18.612], [4.776, 4.198, 18.926], [1.576, 2.591, 20.431], [6.263, 8.035, 17.038], [7.407, 1.245, 18.204], [6.571, 4.406, 24.121], [8.164, 0.968, 20.058], [9.168, 9.662, 23.033], [2.8, 7.91, 22.737], [0.816, 0.729, 20.204], [9.318, 2.43, 20.904], [2.707, 5.198, 15.153], [4.065, 2.603, 20.906], [5.385, 3.314, 16.254], [2.743, 9.424, 17.272], [9.799, 5.142, 18.099], [9.672, 7.838, 18.674], [1.85, 8.801, 15.044], [1.411, 10.357, 14.177], [0.035, 3.835, 16.008], [5.098, 5.118, 14.993], [8.971, 4.828, 16.218], [4.789, 9.103, 15.886], [2.715, 10.194, 12.747], [9.08, 0.993, 16.639], [7.021, 7.972, 18.896], [4.097, 7.287, 13.981], [9.908, 0.897, 18.823], [8.05, 3.279, 16.66], [0.756, 1.491, 13.121], [0.043, 4.213, 20.072], [2.186, 6.745, 12.829], [10.372, 6.374, 15.751], [6.468, 7.458, 15.01], [9.007, 8.081, 15.061]]}, "structure_after_r2SCAN": {"cell_angstrom": [10.5, 10.5, 30.0], "elements": "O Si O O O O O O Si Si O O O Si O O O Si O O Si O O O Si Si O Si Si Si Si O O O O O O Si Si O Si O Si O O O O O Si Si O O O Si O O O Si O O Si O Si O O Si Si O O O O O Hf O O O Hf O O O O O O O O O Hf O Hf O O O O O O O Hf O O O O O Hf O Hf O O O Hf O Hf Hf Hf O O O Hf O Hf Hf O O O Hf Hf O Hf O Hf O O Hf O O O Hf O Hf Hf Hf O Hf O O O O Pm O O O W O Pm W O O Pm O O O O O Pm Pm O O Pm", "tags": "11000011000111110101000110110001100010001001010111000100100101010110100021211122221122221212212211122111121222221212111121122122212211111212211111111111111111111111111", "positions_angstrom": [[0.024, 3.961, 12.289], [0.835, 1.068, 9.516], [7.84, 9.416, 5.913], [8.157, 5.403, 7.702], [1.144, 0.239, 6.159], [3.814, 4.537, 5.9], [6.747, 8.967, 10.487], [6.465, 1.039, 10.07], [5.002, 1.686, 6.435], [2.759, 5.348, 6.862], [5.724, 2.92, 5.689], [3.153, 5.364, 11.328], [4.327, 10.07, 10.206], [2.956, 9.73, 11.058], [7.816, 4.778, 11.796], [6.425, 6.906, 12.175], [7.448, 3.324, 9.21], [9.447, 4.964, 11.578], [1.737, 1.59, 8.281], [2.733, 8.17, 11.139], [8.158, 5.497, 6.074], [0.932, 2.723, 5.961], [3.029, 6.828, 6.281], [9.486, 4.95, 9.968], [9.881, 8.058, 11.885], [9.995, 9.21, 8.965], [9.872, 8.512, 10.38], [1.066, 2.681, 12.0], [6.322, 9.556, 6.479], [4.019, 7.942, 6.897], [8.679, 4.283, 8.752], [5.707, 5.688, 10.066], [10.01, 6.438, 12.006], [1.177, 5.092, 6.761], [6.14, 9.698, 8.097], [0.122, 8.522, 5.916], [2.516, 0.98, 15.315], [4.744, 5.787, 8.759], [5.435, 4.437, 6.144], [9.903, 0.354, 9.014], [6.34, 5.424, 11.533], [5.652, 0.36, 5.818], [0.051, 3.935, 6.539], [5.274, 4.469, 12.387], [9.838, 3.474, 7.934], [4.816, 3.179, 10.245], [8.956, 8.503, 7.952], [1.723, 0.029, 10.37], [5.362, 8.624, 14.257], [6.039, 2.45, 9.377], [4.578, 7.365, 8.333], [5.369, 8.294, 6.065], [9.338, 4.465, 5.585], [6.854, 8.465, 11.996], [8.583, 6.984, 5.674], [2.973, 9.179, 6.806], [0.528, 2.289, 10.515], [1.333, 9.26, 6.763], [5.412, 1.902, 7.98], [2.711, 2.957, 11.963], [9.041, 8.372, 6.33], [5.971, 9.422, 12.967], [1.845, 1.586, 6.662], [8.42, 8.516, 12.519], [5.596, 4.886, 7.706], [3.896, 3.964, 11.419], [5.861, 10.072, 9.666], [3.397, 1.702, 6.252], [0.456, 8.59, 12.93], [3.217, 5.222, 8.445], [0.969, 8.95, 8.32], [6.674, 5.241, 5.445], [7.165, 8.316, 23.753], [4.733, 10.053, 20.553], [0.621, 6.578, 24.126], [2.649, 4.876, 18.158], [8.764, 6.73, 18.678], [8.691, 5.464, 14.331], [3.063, 10.074, 24.174], [5.868, 10.066, 24.123], [3.382, 4.819, 22.35], [0.662, 4.83, 22.163], [10.468, 10.34, 14.911], [8.037, 9.724, 16.157], [3.064, 6.568, 24.167], [8.637, 1.32, 22.362], [7.163, 1.317, 23.75], [8.309, 10.07, 24.179], [6.469, 4.862, 20.168], [0.668, 1.321, 22.166], [2.609, 7.4, 17.477], [0.614, 3.081, 24.117], [3.387, 1.319, 22.358], [7.35, 6.667, 20.337], [5.918, 8.311, 22.164], [8.64, 8.324, 22.368], [1.733, 5.827, 16.4], [4.77, 6.645, 20.304], [7.172, 2.789, 20.156], [5.911, 4.816, 22.157], [3.057, 3.073, 24.168], [5.468, 6.572, 16.814], [5.696, 1.266, 20.065], [10.006, 10.255, 20.503], [3.573, 3.109, 18.752], [0.67, 8.335, 22.174], [4.981, 8.58, 18.316], [8.634, 4.825, 22.356], [4.502, 6.568, 22.64], [8.305, 3.07, 24.168], [9.752, 6.574, 22.652], [1.914, 4.822, 23.746], [4.214, 6.516, 18.307], [5.917, 1.312, 22.162], [5.213, 1.952, 18.21], [5.867, 6.562, 24.118], [6.162, 8.517, 20.056], [7.245, 10.421, 20.113], [10.968, 8.571, 19.971], [6.726, 3.328, 17.524], [5.862, 3.069, 24.115], [1.977, 9.698, 19.453], [10.118, 6.644, 20.426], [1.92, 8.324, 23.756], [1.914, 1.323, 23.751], [8.343, 6.691, 16.614], [4.503, 10.069, 22.645], [8.31, 6.567, 24.177], [9.747, 3.074, 22.643], [7.81, 4.806, 18.628], [0.619, 10.082, 24.137], [4.498, 3.07, 22.638], [2.653, 1.357, 18.238], [5.212, 4.583, 18.594], [2.081, 2.947, 20.094], [6.572, 8.391, 16.757], [7.781, 1.582, 17.931], [7.16, 4.818, 23.745], [8.682, 1.374, 19.706], [9.756, 10.074, 22.657], [3.388, 8.322, 22.361], [1.284, 1.124, 19.753], [9.894, 2.838, 20.496], [3.042, 5.526, 15.013], [4.603, 2.989, 20.548], [5.816, 3.71, 15.91], [3.126, 9.74, 17.082], [10.313, 5.479, 17.791], [10.122, 8.242, 18.316], [2.196, 8.968, 14.982], [1.702, 10.497, 14.12], [0.482, 4.22, 15.665], [5.317, 5.519, 14.745], [9.401, 5.104, 15.887], [5.046, 9.431, 15.654], [2.905, 10.289, 12.649], [9.299, 1.187, 16.319], [7.491, 8.322, 18.537], [4.274, 7.559, 13.809], [10.344, 1.269, 18.38], [8.513, 3.532, 16.314], [0.854, 1.516, 13.092], [0.615, 4.61, 19.765], [2.327, 6.889, 12.854], [10.774, 6.741, 15.439], [6.68, 7.729, 14.768], [9.248, 8.299, 14.86]]}, "notes_on_the_results": {"known_limit": "Where our DFT code holds a lanthanide's 4f shell in the core, it uses pslibrary's PAW files with an added f projector. That projector was set by agreement with VASP, so a repeat in VASP isn't wholly independent. "}, "run_times": ["melt and quench of 2 cells with the learned potential PET-MAD, 64 runs (167 atoms): 3,200 to 5,192 s each on 4 vCPUs (AMD EPYC, Intel Xeon).", "r²SCAN relaxation in our DFT code, 128 runs (167 atoms): 168 to 844 s each on 16 vCPUs (AMD EPYC, Intel Xeon).", "HSE06 single point in our DFT code, 4 runs (167 atoms): 476 to 1,114 s each on 16 vCPUs (AMD EPYC, Intel Xeon)."]}